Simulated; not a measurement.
{"formula": "Bi3O3(AsO4)", "space_group": "R3m", "property": "refractive index and optical absorption", "method": {"name": "r²SCAN with spin–orbit coupling, by independent particles, with the shift that would give HSE06's gap without the coupling, and without excitons, local fields or phonons", "program": "dft", "known_error": "In our tests it missed 15 measured gaps of compounds of Tl, Pb or Bi by 0.4 eV on average, mostly too low, and eight refractive indices were 4% too high."}, "notes": ["Each transition is smeared by 0.1 eV, which limits how well an onset is placed.", "Local fields, which are strong in a molecule or a molecular ion, would lower the index most along its bonds, and can halve the birefringence.", "The remaining notes are on the crystal's structure and ground state.", "With spin–orbit coupling a gap in r²SCAN is usually too narrow, so it needn't be nearer the real one than the gap without."], "structure": {"cell": {"a": 7.977, "c": 9.29}, "sites": [["Bi", "9b", 0.1563, 0.8437, 0], ["As", "3a", 0, 0, 0.6456], ["O", "3a", 0, 0, 0.8309], ["O", "9b", 0.2083, 0.7917, 0.7457], ["O", "9b", 0.2177, 0.7823, 0.2473]], "relaxed_in": "r²SCAN", "starting_structure": "a calculated one, made by putting other elements into a structure from the Materials Project or the Crystallography Open Database and relaxing it with the learned potential PET-OMat"}, "values": {"refractive_index_at_long_wavelengths": 2.24, "electronic_permittivity": 5.02, "refractive_index_at_589_nm": 2.35, "refractive_index_at_589_nm_by_polarisation": {"across c": 2.31, "along c": 2.42}, "birefringence_at_long_wavelengths": 0.089, "birefringence_at_589_nm": 0.112, "abbe_number": 14, "onset_of_direct_absorption_at_1_per_μm_eV": 3.16, "onset_above_band_gap_eV": 0.09, "onset_of_direct_absorption_at_10_per_μm_eV": 3.77, "direct_absorption_at_589_nm_per_μm": 0, "efficiency_of_an_ideal_solar_cell_0.5_μm_thick_by_direct_absorption_percent": 2.8}, "ground_state": {"method": "r²SCAN", "program": "dft", "energy_above_hull_meV_per_atom": 57, "magnetic_order": "none"}, "notes_on_the_results": {"notes": ["Every transition is moved up by 0.69 eV, which without the coupling would make the least direct gap 3.40 eV, as in HSE06. The coupling narrows r²SCAN's least direct gap by 0.24 eV, to 2.48 eV, which the shift makes 3.16 eV. It narrows r²SCAN's band gap by 0.33 eV, and the same change turns the 3.40 eV in HSE06 into 3.07 eV.", "Some polarisation reaches 1 per μm at 3.16 eV, and at 3.24 eV all of them do, a spread of 0.08 eV. By axis, it is first reached at 3.24 eV across c and 3.16 eV along c.", "Up to 10 eV, the mean ε₂, smoothed, has peaks of 4.4 at 4.6 eV and 6.0 at 5.8 eV.", "Sunlight (AM1.5G) offers 1.5 mA/cm² above the band gap of 3.07 eV, of which a film 500 nm thick on a mirror, with no reflection at its front, absorbs 1.1 by direct transitions. With only the radiative loss of a perfect absorber with that gap, a film's efficiency would be 2.8%.", "Without the coupling, by the same functional and shift, absorption would reach 1 per μm at 3.49 eV, which is 0.09 eV above its band gap of 3.40 eV; the index at 589 nm would be 2.27; the Abbe number would be 18.9; a film's efficiency would be 1.4%.", "The remaining notes are on the crystal's structure and ground state.", "Without spin–orbit coupling, a wide gap in r²SCAN of an oxide of Bi is typically within about 10% of the measured edge of absorption."]}, "run_times": {"this_property": ["HSE06 single point with band energies (11 atoms, 54 k-points, bands at 3 k-points): 21 s on 16 vCPUs (AMD EPYC).", "r²SCAN+SOC single point with band energies (11 atoms, 54 k-points, with a search for the band edges over many further k-points): 14 s on 16 vCPUs (AMD EPYC).", "r²SCAN+SOC single point with independent-particle optics (11 atoms, 128 k-points, 8,192-point k-mesh for the optics, 72 empty bands): 18 min on 32 vCPUs (AMD EPYC).", "r²SCAN single point with independent-particle optics (11 atoms, 128 k-points, 8,192-point k-mesh for the optics, 36 empty bands): 3.8 min on 16 vCPUs (AMD EPYC).", "r²SCAN single point with independent-particle optics (11 atoms, 108 k-points, 36 empty bands): 6.9 min on 4 vCPUs (AMD EPYC).", "Together these used 11 vCPU-hours."]}}